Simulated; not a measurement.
{"formula": "GdCrON", "space_group": "Pca2_1", "property": "magnetic ground state among collinear orders", "method": {"name": "r²SCAN", "program": "dft", "known_error": "On insulators without a U in our tests, it told rightly whether a magnet has a net moment or is an antiferromagnet in 124 of 135, missed measured ordered moments by 0.4 μB on average, and gave an order to 9 of 22 that really have none. Its competing phases and elements may have used any of our builds. Put on one zero, their energies agreed within 0.13 meV per atom in nine of ten, but about one magnetic run in fifty ended in another state."}, "notes": ["The moments are spins alone, and a site's is that within a sphere whose radius is about 0.4 of its atom's shortest bond."], "caution": "Some of these results are doubtful; see the notes after them.", "structure": {"cell": {"a": 6.259, "b": 6.461, "c": 5.313}, "sites": [["Gd", "4a", 0.0853, 0.2013, 0], ["Cr", "4a", 0.128, 0.6387, -0.0014], ["O", "4a", 0.0669, 0.116, 0.5848], ["N", "4a", 0.1249, 0.4961, 0.3279]], "relaxed_in": "r²SCAN", "starting_structure": "a calculated one from the Open Quantum Materials Database"}, "values": {"magnetic_order": "antiferromagnetic", "kind_of_order_is_decided_in_this_method": true, "net_moment_μB_per_formula_unit": 0.0, "site_moments_μB": {"Gd": [6.88, -6.88], "Cr": [2.41, -2.41], "N": [0.03, -0.03]}, "list_of_orders": [{"order": "the ground state's order (spins opposed in none of the Cr–Cr pairs at 3.10 Å, all at 3.63 Å, all at 5.58 Å, none of the Gd–Gd pairs at 3.37 Å and all at 3.93 Å)", "energy_meV_per_magnetic_atom": -43}, {"order": "spins opposed in none of the Cr–Cr pairs at 3.10 Å, all at 3.63 Å, none at 5.58 Å, none of the Gd–Gd pairs at 3.37 Å and none at 3.93 Å", "energy_meV_per_magnetic_atom": -35}, {"order": "spins opposed in none of the Cr–Cr pairs at 3.10 Å, all at 3.63 Å, all at 5.58 Å, half of the Gd–Gd pairs at 3.37 Å and half at 3.93 Å", "energy_meV_per_magnetic_atom": -34}, {"order": "parallel spins", "energy_meV_per_magnetic_atom": 0}, {"order": "Cr opposed to Gd", "energy_meV_per_magnetic_atom": 5.7}, {"order": "spins opposed in all of the Cr–Cr pairs at 3.10 Å, half at 3.63 Å, half at 5.58 Å, all of the Gd–Gd pairs at 3.37 Å and none at 3.93 Å", "energy_meV_per_magnetic_atom": 23}]}, "ground_state": {"method": "r²SCAN", "program": "dft", "energy_above_hull_meV_per_atom": 364}, "notes_on_the_results": {"notes": ["By their coarse meshes of k-points, the list's energies can be several meV off.", "Cr spins are parallel out to 3.06 Å, and opposed in all of the Cr–Cr pairs at 3.58 Å and in all at 3.61 Å. Gd spins are parallel out to 3.36 Å, and opposed in all of the Gd–Gd pairs at 3.87 Å and in all at 4.07 Å. The spins form (010) layers 1.0 to 2.6 Å apart, two up and two down.", "This is the lowest state found from 52 collinear starts. The list's distances and energies, per Gd or Cr atom, are from rougher runs with fewer k-points, on the structure relaxed from parallel spins. With the two compared states relaxed and with the full k-points, this state lies 54 meV per Gd or Cr atom below parallel spins. The list leaves out further states, from −26 up. In the list, the states at 0 and +5.7 are metals.", "Without a U, the gap in r²SCAN of a compound with moments on an open d shell can be several times too narrow."]}}